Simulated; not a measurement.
{"formula": "CsMg4SbAs2", "space_group": "P4/mmm", "property": "spin–orbit splittings at the band edges", "method": {"name": "r²SCAN with spin–orbit coupling", "program": "dft", "known_error": "In our tests on 11 semiconductors with no atom heavier than tellurium, r²SCAN's split-off energies were typically 5% under the measured ones (in Carrier and Wei, arXiv:cond-mat/0403409), while its gaps are usually too narrow, and its spin splittings have had only one test against measurement (Sakano et al., arXiv:1205.3005)."}, "notes": ["The bands, and so the gap, were made self-consistent with spin–orbit coupling, with no atom moved.", "The crystal has an inversion, which with time reversal keeps every level twofold, so no band's spins are split.", "The remaining notes are on the crystal's structure and ground state.", "The gap in r²SCAN+rVV10 is typically 20 to 30% too narrow, by our tests."], "values": {"r²SCAN_gap_without_the_coupling_eV": 1.33, "r²SCAN_gap_with_the_coupling_eV": 1.25, "valence_top_at": "Γ", "conduction_bottom_at": "M", "valence_spin_splitting_meV": 0, "valence_spin_splitting_coefficient_α_eV_Å": 0, "conduction_spin_splitting_meV": 0, "conduction_spin_splitting_coefficient_α_eV_Å": 0}, "structure": {"cell": {"a": 4.544, "c": 10.981}, "sites": [["Cs", "1a", 0, 0, 0], ["Mg", "4i", 0, 0.5, 0.3319], ["Sb", "1b", 0, 0, 0.5], ["As", "2h", 0.5, 0.5, 0.2117]], "relaxed_in": "r²SCAN+rVV10", "starting_structure": "a calculated one from the Open Quantum Materials Database"}, "ground_state": {"method": "r²SCAN+rVV10", "program": "dft", "energy_above_hull_meV_per_atom": 31, "magnetic_order": "none"}, "notes_on_the_results": {"notes": ["Without the coupling, neither edge is a threefold level that lies clear of the other bands, so no split-off energy is given."]}, "run_times": {"this_property": ["r²SCAN single point, 2 runs (8 atoms): 4 s (75 k-points) and 13 s (192 k-points) on 4 vCPUs (Intel Xeon).", "r²SCAN single point with band energies, 2 runs (8 atoms, 75 k-points): 5 s (bands at 10 k-points) and 8 s (bands at 40 k-points) on 4 vCPUs (Intel Xeon).", "r²SCAN+SOC single point with band energies (8 atoms, 75 k-points, with a search for the band edges over many further k-points): 8 s on 16 vCPUs (Intel Xeon).", "Together these used 4.1 vCPU-minutes."]}}